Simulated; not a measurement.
{"formula": "Sr2Co2O5", "space_group": "Ima2", "property": "the elastic constants, and the bulk, shear and Young's moduli", "method": {"name": "small strains, starting from the crystal as relaxed in rev-vdW-DF2", "program": "VASP 6.6.1", "run_in": "rev-vdW-DF2", "as_run": ["VASP strained the relaxed crystal, in rev-vdW-DF2."], "in_general": "The cell is strained slightly along each independent direction, its atoms are relaxed, and the elastic constants are read from the stresses, in the ground state's own method and magnetic order. The moduli are Hill's means for a dense polycrystal at 0 K. They say how a perfect crystal gives at first, and nothing of when it yields or breaks. Our DFT code, VASP or ABINIT gives the forces and stresses, and our own scripts fit the constants to them. Outside our DFT code they also relax the atoms, and they correct VASP's stress for its cutoff.", "caveats": ["The ground state's runs didn't search the filling of the open d or f shell, so a state of lower energy, perhaps with a gap, may have been missed."]}, "notes": ["VASP strained the relaxed crystal, in rev-vdW-DF2."], "structure": {"cell": {"a": 16.232, "b": 5.394, "c": 5.325}, "sites": [["Sr", "8c", 0.1104, 0.0076, 0], ["Co", "4a", 0, 0, 0.4973], ["Co", "4b", 0.25, 0.5648, 0.0383], ["O", "4b", 0.25, 0.608, 0.3967], ["O", "8c", 0.0032, 0.7488, 0.2491], ["O", "8c", 0.1425, 0.0224, 0.49]], "relaxed_in": "rev-vdW-DF2", "starting_structure": "a measured one from the Crystallography Open Database"}, "values": {"bulk_modulus_in_GPa": null, "shear_modulus_in_GPa": null, "Young's_modulus_in_GPa": null}, "notes_on_the_results": {"notes": ["Stiffness: no result. A strained cell's calculation didn't finish."]}, "run_times": {"this_calculation": ["The learned potential PET-OMat, finite-difference Hessian to precondition DFT's relaxation, 5 runs (18 atoms): 11 to 17 s each on 4 vCPUs (AMD EPYC), summing to 72 s.", "VASP, rev-vdW-DF2 relaxation in a fixed cell for the elastic constants, 4 runs (18 atoms, 11×11×11 k-mesh, spin-polarised): from 3.9 h (4 steps) to 7.1 h (7 steps) on 32 vCPUs, summing to 22 h.", "VASP, rev-vdW-DF2 relaxation in a fixed cell for the elastic constants, unfinished (18 atoms, 11×11×11 k-mesh, spin-polarised): 10 h on 32 vCPUs (AMD EPYC).", "Together these used 1025 vCPU-hours."]}}